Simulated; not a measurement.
{"formula": "Ti3NbV2(PO4)6", "space_group": "R3", "property": "refractive index and optical absorption", "method": {"name": "r²SCAN+U by independent particles, moved to HSE06's gap, without excitons, local fields, phonons or spin–orbit coupling", "program": "dft", "known_error": "We have no test on magnets, and in our tests on 54 other crystals with direct gaps over 1.2 eV, it missed the refractive index measured below the gap by 3% on average."}, "notes": ["HSE06 can hold up moments and open a false gap in a compound that is really a metal, as many with one d electron or a mixed valence are.", "The onsets share the error of HSE06's gap. In our tests on seven magnetic oxides of Ti or V, HSE06's gap was 0.9 to 2.2 eV wider than the measured one.", "The remaining notes are on the crystal's structure and ground state.", "In our tests on oxides, the gap in r²SCAN with a U missed measured ones by 0.5 eV on average, and was about as often too wide as too narrow.", "r²SCAN+U can choose the wrong magnetic order, or give one to a crystal that really has none."], "caution": "Some of these results are doubtful; see the notes after them.", "values": {"refractive_index_at_long_wavelengths": 1.94, "electronic_permittivity": 3.76, "refractive_index_at_589_nm": 1.67, "refractive_index_at_589_nm_by_polarisation": {"across c": 1.62, "along c": 1.77}, "birefringence_at_long_wavelengths": 0.359, "birefringence_at_589_nm": 0.181, "abbe_number": null, "onset_of_direct_absorption_at_1_per_μm_eV": 1.28, "onset_above_band_gap_eV": 0.0, "onset_of_direct_absorption_at_10_per_μm_eV": 1.28, "direct_absorption_at_589_nm_per_μm": 1.1, "efficiency_of_an_ideal_solar_cell_0.5_μm_thick_by_direct_absorption_percent": 22.8}, "structure": {"cell": {"a": 8.713, "c": 20.667}, "sites": [["Ti", "3a", 0, 0, 0], ["Ti", "3a", 0, 0, 0.2133], ["Ti", "3a", 0, 0, 0.4976], ["Nb", "3a", 0, 0, 0.7119], ["V", "3a", 0, 0, 0.3564], ["V", "3a", 0, 0, 0.8581], ["P", "9b", -0.0004, 0.7029, 0.6033], ["P", "9b", 0.0008, 0.294, 0.1062], ["O", "9b", 0.01, 0.8166, 0.6639], ["O", "9b", -0.001, 0.2002, 0.1679], ["O", "9b", 0.0215, 0.8327, 0.2816], ["O", "9b", 0.0126, 0.18, 0.7786], ["O", "9b", 0.1417, 0.4616, 0.7121], ["O", "9b", 0.1397, 0.6744, 0.2106], ["O", "9b", 0.1647, 0.6834, 0.5987], ["O", "9b", 0.1633, 0.4808, 0.0984]], "relaxed_in": "r²SCAN+U (U = 1.4 eV on Ti and 1 eV on V)", "starting_structure": "a calculated one from the Materials Project"}, "ground_state": {"method": "r²SCAN+U", "program": "dft", "energy_above_hull_meV_per_atom": 23, "magnetic_order": "antiferromagnetic", "kind_of_order_is_decided_in_this_method": false}, "notes_on_the_results": {"notes": ["Every transition is moved up by 0.65 eV, which makes the least direct gap 1.28 eV, as in HSE06. That is also its band gap.", "The transition across r²SCAN+U's least direct gap is weak: its Kane energy 2|p|²/m is 0.07 eV, as a mean over polarisations (0.00 across c and 0.20 along c). No transition at that point up to 3.0 eV higher has a mean Kane energy of 1 eV. But absorption is strong just above that gap, so the transition across the least direct gap doesn't describe the edge.", "The polarisations' onsets lie close together: their spread, from where one reaches 1 per μm to where all do, is 0.04 eV.", "Up to 8 eV, the mean ε₂, smoothed by 0.1 eV, has 5 peaks, of which the lowest in energy and the most prominent are 2.9 at 1.4 eV, 0.89 at 2.6 eV, 1.7 at 5.1 eV and 1.9 at 6.4 eV.", "Light of 589 nm lies above the direct gap, so the index there is the real part of a complex one, which we haven't tested and which can change fast with the wavelength. The mean index rises by 0.1590 from 656 to 486 nm, for an Abbe number of 4.3, which doesn't count, since the crystal absorbs at or near those wavelengths.", "Sunlight (AM1.5G) offers 36.4 mA/cm² above the band gap of 1.28 eV, of which a film 500 nm thick on a mirror, with no reflection at its front, absorbs 25.4. With only the radiative loss of a perfect absorber with that gap, a film's efficiency would be 22.8%. That is as uncertain as the absorption near the edge.", "The shift exceeds the gap that it corrects, so the strength of the absorption near the edge is uncertain. Where that absorption is strong, the index is uncertain too, even at long wavelengths. In a magnet one shift for all transitions is crude, and those within an ion's own shell, which colour many such crystals, are missing. Its magnetic order, with its orbitals, has less symmetry than the given structure, and so adds to any difference between polarisations. Domains, or warmth, would average that part out.", "The order of its spins splits polarisations that the given structure makes alike, so the spread of the onsets is unsure, and the birefringence may owe something to that order.", "The remaining notes are on the crystal's structure and ground state.", "The magnetic order is undecided, since the states that were compared may fill their orbitals differently.", "The pattern of the opposed spins is in doubt, since the order that was lowest in rougher runs seems to lack a change of structure by which the ground state gained.", "Against the structure on which the magnetic orders were first compared, the lowest one's relaxation shifts atoms by up to 0.13 Å."]}, "run_times": {"this_property": ["HSE06 single point with band energies (72 atoms, 4 k-points, bands at 5 k-points, spin-polarised): 3.8 min on 32 vCPUs (AMD EPYC).", "r²SCAN+U single point with independent-particle optics (72 atoms, 60 k-points, 509 bands, k·p interpolation between the k-points, spin-polarised): 17 min on 16 vCPUs (AMD EPYC).", "r²SCAN+U single point with independent-particle optics (72 atoms, 60 k-points, 1 k-point for the optics, 149 empty bands, spin-polarised): 28 min on 16 vCPUs (AMD EPYC).", "Together these used 14 vCPU-hours."]}}